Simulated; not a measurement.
{"formula": "BaCu2(PO4)2", "space_group": "P-1", "property": "altermagnetism and spin splitting", "method": {"name": "r²SCAN+U (U = 3 eV on Cu)", "program": "dft", "known_error": "Its classing of a given order agreed with a second analysis for all 137 antiferromagnets in our tests, so it is as sure as the calculated order and structure."}, "notes": ["These values belong to the calculated collinear order, which may well not be the real one, and another order would have others.", "The remaining notes are on the crystal's structure and ground state.", "In our tests on ten oxides and oxychlorides of divalent Cu, the gap in r²SCAN with a U missed measured ones by 0.4 eV on average, and was from 1.0 too narrow to 0.4 too wide.", "r²SCAN+U can choose the wrong magnetic order, or give one to a crystal that really has none.", "With a U, an order of the d orbitals can distort a crystal far more than it really does."], "structure": {"cell": {"a": 4.758, "b": 4.821, "c": 8.106, "alpha": 87.58, "beta": 75.4, "gamma": 63.53}, "sites": [["Ba", "1a", 0, 0, 0], ["Cu", "2i", 0.3281, 0.8142, 0.4903], ["P", "2i", 0.1768, 0.3987, 0.2751], ["O", "2i", 0.1442, 0.7193, 0.326], ["O", "2i", 0.1581, 0.6036, 0.668], ["O", "2i", 0.3, 0.3355, 0.0826], ["O", "2i", 0.4228, 0.135, 0.3609]], "relaxed_in": "r²SCAN+U (U = 3 eV on Cu)", "starting_structure": "a calculated one from the Open Quantum Materials Database"}, "values": {"is_altermagnet": false, "largest_spin_moment_within_a_sphere_μB": 0.74}, "ground_state": {"method": "r²SCAN+U", "program": "dft", "energy_above_hull_meV_per_atom": 1, "magnetic_order": "antiferromagnetic"}, "notes_on_the_results": {"notes": ["In the calculated order, spins are opposed in all of the Cu–Cu pairs at 2.75 Å and in all at 2.79 Å. The real crystal's pattern can be another.", "It isn't an altermagnet, since an inversion takes one spin's atoms to the other's, which makes the two spins' bands the same at every k-point. None of the orders that were searched is one.", "The remaining notes are on the crystal's structure and ground state.", "The crystal's relaxation began in space group R-3 with 13 atoms in the primitive cell, and didn't keep that symmetry."]}}